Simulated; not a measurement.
{"formula": "Mg4ZrPt15", "space_group": "P4/mmm", "property": "optical response and colour of a metal", "method": {"name": "r²SCAN", "program": "dft", "known_error": "In our tests on 21 metals, its reflectance near 633 nm missed the measured one by 4 percentage points in the median, but by 19 to 28 in copper, TiN and AuAl₂, and in an earlier test by 38 in VN."}, "notes": ["The spectrum is that of independent particles, without local fields or spin–orbit coupling. The free electrons' damping isn't calculated, but taken as 0.1 eV. The transitions between bands are smeared by 0.1 eV, and their lifetimes, which would smooth peaks and dips, are left out.", "A reflectance is a flat surface's at normal incidence, and the colour is that of its mirror reflection in daylight. They and ε are means over polarisations. The film is free-standing and has that mean ε, and the sunlight is AM1.5G. The sphere is far smaller than the wavelength, and a value for a range is a mean over photon energy. The dip is the lowest clear local minimum from 390 to 750 nm, and its place is only rough.", "The lowest plasmon is taken as the first energy at which ε₁ rises through zero with an ε₂ under 2, or under 5 if that zero is sharp. The strongest peak of energy loss can lie far higher. Over 8 eV ε₁ often grazes zero, so the plasmon can be many eV wide, and another zero could have counted. Its energy hasn't been tested against measurement."], "structure": {"cell": {"a": 3.952, "c": 19.683}, "sites": [["Mg", "2g", 0, 0, 0.2037], ["Mg", "2g", 0, 0, 0.4005], ["Zr", "1a", 0, 0, 0], ["Pt", "1c", 0.5, 0.5, 0], ["Pt", "2e", 0, 0.5, 0.5], ["Pt", "2h", 0.5, 0.5, 0.2024], ["Pt", "2h", 0.5, 0.5, 0.401], ["Pt", "4i", 0, 0.5, 0.1026], ["Pt", "4i", 0, 0.5, 0.3018]], "relaxed_in": "r²SCAN", "starting_structure": "a guess, made by putting other elements into another crystal's structure, and relaxing or resizing it with learned potentials"}, "values": {"unscreened_plasma_energy_of_free_electrons_eV": 4.74, "least_unscreened_plasma_energy_over_polarisations_eV": 3.7, "polarisation_of_plasmon_and_onset": "across c", "lowest_plasmon_eV": 20.98, "interband_onset_eV": null, "reflectance_percent": {"450 nm": 63, "550 nm": 65, "633 nm": 59, "650 nm": 57}, "permittivity_at_633_nm": {"ε1": 4.4, "ε2": 31}, "dip_in_reflectance": {"wavelength_nm": 670, "reflectance_percent": 56}, "interband_ε2": {"0.5 eV": 75, "0.75 eV": 51, "1 eV": 35, "1.25 eV": 31, "1.5 eV": 28, "2 eV": 33, "3 eV": 16, "5 eV": 6.6}, "colour_CIELAB": {"L*": 84, "a*": -3, "b*": 1, "C*": 3}, "sunlight_absorbed_by_an_opaque_piece_percent": 35, "daylight_through_a_10_nm_film_percent": 14, "width_of_hyperbolic_range_eV": 0.0, "absorption_of_a_small_sphere_in_water_um2_per_um3": {"400 to 700 nm": 11, "700 to 1350 nm": 4.6}, "mean_interband_ε2_from_800_to_2500_nm": 41}, "ground_state": {"method": "r²SCAN", "program": "dft", "energy_above_hull_meV_per_atom": 5, "magnetic_order": "none"}, "notes_on_the_results": {"notes": ["The free electrons' plasma energy is 4.74 eV (5.2 across c and 3.7 along c). The plasmon is given for light polarised across c, where the crystal conducts best. That polarisation's ε₁ first rises through zero at 1.73 eV, but with an ε₂ of 25 that is too damped to count as a plasmon. The lowest zero that is sharp, or has little loss, is the plasmon at 20.98 eV.", "Up to 8 eV, the mean ε₂ of the transitions between bands has a local peak of 35 at 2.1 eV. For light polarised across c, the ε₂ of the transitions between bands is already over 1 at 0.3 eV, the lowest energy that is looked at, so no onset is given. A clear window, in which it stays under 1 just above the plasmon, is looked for only where the plasmon lies under 5 eV.", "The absorption of a small sphere of it in water has no strong, clear peak between 0.5 and 5 eV, but rises to 79 μm² per μm³ by 5 eV. The sphere's plasmon needs ε₁ near −3.5 and a small ε₂."]}, "run_times": {"this_property": ["r²SCAN single point with independent-particle optics (20 atoms, 256 k-points, 128-point k-mesh for the optics, 338 bands, k·p interpolation between the k-points): 13 min on 4 vCPUs (Intel Xeon)."]}}